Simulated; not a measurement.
{"formula": "HfTiW", "space_group": "Imma", "property": "orbital make-up of the electronic states", "method": {"name": "r²SCAN, with Löwdin's projections of the states", "program": "our DFT code", "known_error": "In our tests on 61 crystals, our DFT code and VASP agreed within 0.05 eV on a centre and 1 point on a share nine times in ten, but another choice of orbitals often changes a share by 10 to 60% of itself, and typically moves a centre by 0.1 eV, or by 0.3 for an early metal's d and 0.7 for a metal's p."}, "notes": ["Our DFT code projects the states on free atoms' orbitals, made orthogonal by Löwdin's method, and our own script averages over energy, so counts and shares are approximate.", "A shell's centre is the mean energy of the middle 80% of its filled states, over all its element's atoms, and its marks are the means around their 10% and 90% points. Its count includes its share of the bonds, so a formally empty shell has one too.", "Energies are from the Fermi level, and states are counted down to −17 eV. A shell may have gaps between its marks, so its centre is a mean and needn't be a level. Weight in a distant band can pull a mark far out, and the centre too.", "Densities of states are of both spins, and are converged to about 5%, except beside narrow peaks and in dips. Those at the Fermi level are averaged over about 0.1 eV, so beside a steep edge they take in its tail.", "The rest of the states lies in shells that aren't named, such as most elements' outer s, or in no orbital, as between the atoms. Most metals' empty p shells aren't projected on, so their neighbours' counts and shares take in part of that weight.", "These states are calculated without spin–orbit coupling, which would split Hf 5d and W 5d."], "values": {"filled_shells": {"Hf 5d": {"electrons_per_atom": 3.0, "centre_eV": -1.2, "lower_mark_eV": -3.4, "upper_mark_eV": -0.1}, "Ti 3d": {"electrons_per_atom": 2.9, "centre_eV": -1.17, "lower_mark_eV": -3.3, "upper_mark_eV": -0.2}, "W 5d": {"electrons_per_atom": 5.2, "centre_eV": -1.72, "lower_mark_eV": -3.5, "upper_mark_eV": -0.5}}, "states_at_the_fermi_level_per_eV_per_atom": 1.57, "mean_states_per_eV_per_atom_in_ranges_from_the_fermi_level": {"−1.5 to 0 eV": 1.57, "−0.3 to 0 eV": 1.93, "0 to 0.3 eV": 1.32, "0 to 1.5 eV": 0.6}, "shares_at_the_fermi_level_percent": {"Hf 5d": 39, "Ti 3d": 33, "W 5d": 14, "the rest": 14}, "states_at_the_fermi_level_per_eV_per_atom_of_its_element": {"Hf 5d": 1.84, "Ti 3d": 1.55, "W 5d": 0.65}}, "structure": {"cell": {"a": 5.212, "b": 5.587, "c": 7.521}, "sites": [["Hf", "4e", 0, 0.25, 0.6244], ["Ti", "4a", 0, 0, 0], ["W", "4c", 0.25, 0.25, 0.25]], "relaxed_in": "r²SCAN", "starting_structure": "a calculated one from the Alexandria database"}, "ground_state": {"method": "r²SCAN", "program": "our DFT code", "energy_above_hull_meV_per_atom": 115, "magnetic_order": "none"}, "notes_on_the_results": {"notes": ["Within 1.5 eV of the Fermi level the density of states, per eV and atom and averaged over about 0.1 eV, is highest (2.16) at −0.30 eV. It stays above half of that from −1.38 to +0.28 eV. Within 1.5 eV of the Fermi level it is lowest (0.24) at +0.65 eV."]}, "run_times": {"this_property": ["Our DFT code, r²SCAN single point with density of states (6 atoms, 8×8×8 k-mesh, 15×15×15 k-mesh for the density of states): 17 s on 16 vCPUs (AMD EPYC)."]}}